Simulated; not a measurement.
{"formula": "HgSe", "space_group": "Pnma", "property": "phonon spectrum", "method": {"name": "harmonic phonons by finite displacements in r²SCAN+rVV10", "program": "Our DFT code for the forces and phonopy 4.13 for the interpolation, with our own scripts for the force constants and sums", "known_error": "In our tests of r²SCAN, 11 of 136 crystals with a measured structure had an imaginary mode, and in 7 crystals whose lowest mode was at 20i to 73i cm⁻¹, VASP's lay within 9 cm⁻¹ of it."}, "notes": ["The force constants are from frozen waves at 8 distinct wavevectors, on a superlattice that is at least 8 Å across. 2 further waves were calculated apart, and the interpolation doesn't use them.", "The LO–TO splitting is from Born charges and ε∞ found by perturbation theory in our DFT code with r²SCAN.", "The dispersion's lines are in the reciprocal axes of the conventional cell, and run from Γ up to the wave that doubles the primitive cell. A point with * is interpolated, which is least sure for the lowest branches, and can make a real mode imaginary. At ζ = 0 the longitudinal modes have their shift for that direction. On a superlattice under 10 Å across, a low mode with * can be off by half or more, as one was in our test of HfVGe. Here the interpolation may well make the lowest modes too soft.", "A negative frequency is an imaginary one.", "Wavevectors q are in the reciprocal axes of the conventional cell.", "The values leave out spin–orbit coupling."], "caution": "Some of these results are doubtful; see the notes after them.", "structure": {"cell": {"a": 8.348, "b": 4.155, "c": 6.31}, "sites": [["Hg", "4c", 0.2137, 0.25, 0.0714], ["Se", "4c", 0.4147, 0.25, 0.7633]], "relaxed_in": "r²SCAN+rVV10", "starting_structure": "a calculated one from the Alexandria database"}, "values": {"has_imaginary_modes": null, "highest_frequency_cm-1": 197, "optical_frequencies_at_gamma_cm-1": [16, 18, 18, 34, 38, 40, 48, 68, 74, 105, 117, 130, 131, 142, 147, 155, 158, 173, 173, 175, 197], "frequencies_at_zone_boundary_cm-1": {"q = (0, 0, 1/2)": [9, 9, 18, 18, 21, 21, 38, 38, 47, 47, 56, 56, 129, 129, 138, 138, 139, 139, 151, 151, 173, 173, 192, 192], "q = (1/2, 0, 0)": [10, 10, 19, 19, 20, 20, 37, 37, 40, 40, 73, 73, 110, 110, 131, 131, 150, 150, 153, 153, 174, 174, 193, 193], "q = (1/2, 0, 1/2)": [10, 10, 18, 18, 25, 25, 35, 35, 48, 48, 55, 55, 130, 130, 138, 138, 141, 141, 148, 148, 176, 176, 189, 189], "q = (0, 1/2, 0)": [21, 21, 29, 29, 42, 42, 43, 43, 54, 54, 59, 59, 147, 147, 152, 152, 157, 157, 167, 167, 190, 190, 190, 190], "q = (0, 1/2, 1/2)": [21, 21, 26, 26, 36, 36, 42, 42, 57, 57, 68, 68, 144, 144, 147, 147, 161, 161, 171, 171, 187, 187, 190, 190], "q = (1/2, 1/2, 0)": [26, 26, 26, 26, 44, 44, 44, 44, 55, 55, 55, 55, 150, 150, 150, 150, 162, 162, 162, 162, 190, 190, 190, 190], "q = (1/2, 1/2, 1/2)": [26, 26, 26, 26, 37, 37, 37, 37, 62, 62, 62, 62, 146, 146, 146, 146, 166, 166, 166, 166, 189, 189, 189, 189]}, "dispersion_cm-1": {"(ζ, 0, 0)": {"ζ = 0": [0, 0, 0, 16, 18, 18, 34, 38, 40, 48, 68, 79, 105, 117, 130, 131, 144, 147, 155, 158, 173, 175, 188, 197], "ζ = 1/8*": [2, 6, 9, 15, 18, 18, 33, 38, 40, 48, 69, 79, 105, 116, 130, 131, 145, 148, 155, 158, 173, 175, 188, 197], "ζ = 1/4*": [5, 12, 14, 17, 18, 19, 33, 38, 40, 46, 69, 77, 106, 115, 130, 131, 146, 149, 154, 157, 173, 175, 189, 196], "ζ = 3/8*": [7, 12, 17, 19, 19, 21, 34, 38, 40, 43, 71, 75, 108, 113, 131, 131, 148, 151, 152, 155, 174, 174, 191, 194], "ζ = 1/2": [10, 10, 19, 19, 20, 20, 37, 37, 40, 40, 73, 73, 110, 110, 131, 131, 150, 150, 153, 153, 174, 174, 193, 193]}, "(0, ζ, 0)": {"ζ = 0": [0, 0, 0, 16, 18, 18, 34, 38, 40, 48, 68, 74, 117, 130, 131, 142, 147, 155, 157, 158, 173, 173, 175, 197], "ζ = 1/8*": [-14, 6, 24, 26, 27, 30, 33, 37, 39, 48, 65, 72, 124, 132, 137, 143, 151, 158, 158, 160, 173, 174, 176, 195], "ζ = 1/4": [12, 24, 29, 29, 30, 33, 38, 44, 47, 51, 59, 69, 136, 136, 144, 154, 155, 160, 163, 171, 177, 181, 183, 192], "ζ = 3/8*": [12, 19, 21, 37, 37, 40, 43, 50, 52, 54, 56, 62, 142, 145, 147, 153, 158, 158, 160, 172, 184, 187, 188, 191], "ζ = 1/2": [21, 21, 29, 29, 42, 42, 43, 43, 54, 54, 59, 59, 147, 147, 152, 152, 157, 157, 167, 167, 190, 190, 190, 190]}, "(0, 0, ζ)": {"ζ = 0": [0, 0, 0, 16, 18, 18, 34, 40, 40, 48, 68, 74, 105, 117, 131, 141, 142, 147, 155, 158, 173, 175, 192, 197], "ζ = 1/8*": [-7, 9, 14, 17, 17, 19, 31, 39, 43, 48, 65, 73, 107, 118, 131, 141, 142, 146, 154, 157, 174, 175, 192, 196], "ζ = 1/4": [7, 15, 15, 16, 19, 24, 29, 40, 45, 45, 59, 70, 114, 123, 132, 142, 143, 144, 153, 153, 173, 175, 193, 194], "ζ = 3/8*": [-6, 14, 18, 19, 20, 22, 36, 41, 44, 47, 51, 65, 121, 130, 136, 136, 141, 147, 147, 153, 173, 174, 192, 192], "ζ = 1/2": [9, 9, 18, 18, 21, 21, 38, 38, 47, 47, 56, 56, 129, 129, 138, 138, 139, 139, 151, 151, 173, 173, 192, 192]}}, "density_of_states": {"bin_width_cm-1": 10, "percent_of_modes": [1, 6, 9, 11, 9, 7, 5, 1, 0, 0, 0, 1, 2, 5, 11, 7, 7, 6, 10, 2], "percent_imaginary": 1.1}, "mean_frequency_cm-1": null, "zero_point_energy_meV_per_atom": null, "vibrational_entropy_J_per_K_mol_atoms": null, "isochoric_heat_capacity_J_per_K_mol_atoms": null}, "measured": ["Measured on HgSe (F-43m): highest zone-centre phonon 133 cm⁻¹ (90 K, Raman scattering)."], "ground_state": {"method": "r²SCAN+rVV10", "program": "our DFT code", "energy_above_hull_meV_per_atom": 46, "magnetic_order": "none"}, "notes_on_the_results": {"notes": ["It isn't settled whether any mode is imaginary. Although no mode is imaginary at the wavevectors that were calculated, the interpolation makes 1.1% of the modes between them imaginary, down to 17i cm⁻¹. Calculated directly at q = (0, 1/4, 0), where it gave 16i, the lowest mode is 12 cm⁻¹. At its other dips, calculated directly, the lowest mode is 7 cm⁻¹ at q = (0, 0, 1/4) and 17 cm⁻¹ at q = (1/8, 1/4, 3/8).", "The optical frequencies at Γ are without the shift of the longitudinal modes, which takes none above the highest.", "The zone's boundary is listed only where a wave doubles the cell. The softest mode there has 78% of its kinetic energy on Hg and 22% on Se, and moves the atoms mostly along b. Hg moves furthest.", "The sums over the modes don't count as values, since they need every mode to be real, which is in doubt. With every imaginary mode, which is 1.1% of all, taken as a real one of the same size, the sums over the zone give a mean frequency of 99 cm⁻¹, a zero-point energy of 18.4 meV per atom, and at 298 K an entropy of 51.3 and a heat capacity of 24.3 J/(K·mol of atoms). The lowest gap in the spectrum runs from 79 to 105 cm⁻¹.", "The remaining notes are on the crystal's structure and ground state.", "The crystal lies 46 meV per atom above another structure of this formula, one from the Materials Project in space group P3_221.", "Another structure of this formula, a measured one (COD 9000047) in space group F-43m, lies 21 meV per atom below the crystal.", "In r²SCAN+rVV10, a gap as narrow as this crystal's is often half the real one, or less."]}, "run_times": {"this_property": ["Our DFT code, r²SCAN+rVV10 single point, 3 runs (8 atoms): from 19 s (240 k-points) to 51 s (288 k-points) on 4 vCPUs (Intel Xeon), summing to 95 s.", "Our DFT code, r²SCAN+rVV10 single point, 51 runs: from 18 s (8 atoms, 256 k-points) to 7.3 min (64 atoms, 36 k-points) on 16 vCPUs, summing to 92 min.", "Our DFT code, r²SCAN DFPT permittivity and Born charges with their ground state (8 atoms, 200 k-points, further k-points of its own for the field's response): 53 s on 16 vCPUs (Intel Xeon).", "phonopy, phonon spectrum and thermal properties from given force constants (8 atoms): 2 s on 4 vCPUs (AMD EPYC).", "phonopy, phonon density of states from given force constants (8 atoms): 2 s on 4 vCPUs (AMD EPYC).", "phonopy, phonon dispersion from given force constants (8 atoms): 2 s on 4 vCPUs (AMD EPYC).", "Together these used 25 vCPU-hours."]}}